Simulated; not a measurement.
{"material": "Fm-3m Ag(111) on R-3m PdCoO₂(0001)", "family": "joints between two conductors", "design": {"substrate": "PdCoO2", "film": "Ag", "fit": 1}, "method": "One abrupt interface between two stoichiometric slabs in vacuum, at 0 K, with the film strained to the substrate. Indices are on the axes of each space group's standard setting. Each crystal was relaxed beforehand in r²SCAN+rVV10 in VASP. The learned potential PET-MAD ranked its faces and endings, and with D3 chose the arrangement, and but for magnetic metals and some other magnets set the film's thinning and inner displacements and each slab's far face, which DFT holds as they are. r²SCAN+rVV10 in our DFT code (PAW, 480 eV, dipole correction) relaxed up to 6 Å on each side of the interface, and the same atoms of each slab alone, for up to three pairs of endings. The values are those of the pair with the highest work of separation less the cost of its two cuts, which is the potential's less what the bare slabs gain in DFT.", "check_against_measurements": {"summary": "The works were compared with published values for 30 pairs. The 6 pairs of solid elements, whose values rest on estimated surface energies, were 0.27 J/m² off (root mean square), but the 24 of a metal on a carbide, nitride or boride, mostly measured as liquid drops and then raised by 28% (the median by which the solid metals' calculated surface energies exceed their liquids' measured surface tensions), were 1.3 J/m² too high on average, and their differences hardly beat predicting none (1.15 against 1.26 J/m²). The work functions of 41 faces, nearly all of elements, were 0.31 eV off, and 0.11 eV too low on average. Works between other compounds, and the distance, are unchecked. About a fifth of the library was added after this comparison: most of its magnets, ordered alloys and semimetals, every crystal of over 24 atoms, and those with Pr, Nd or a noble gas.", "properties": {"work of separation": {"bar": "missed, with an error in a change of 1.18 J/m², against a bar of 0.45 and 1.44 for predicting no change", "least_change_taken_as_resolved": "1.45 J/m²"}, "contact potential": {"bar": "missed, with an error in a change of 0.41 eV, against a bar of 0.30 and 0.82 for predicting no change", "least_change_taken_as_resolved": "0.45 eV"}}}, "warnings": ["Nothing tests how far the two crystals would react in time, or whether this interface could be grown. Other faces, endings or oxygen contents can give very different values."], "substrate": {"formula": "PdCoO2", "space_group": "R-3m", "lattice_lengths_A": [2.817, 2.817, 17.74], "face": "(0001)", "cells_in_the_ending": 1, "outer_planes_before_relaxing": "Pd, O at 2.0 Å, Co at 3.0 Å", "on_the_relaxed_bare_face": "each element's outermost atom lies at a depth of 0.0 Å for Pd, 2.0 Å for O and 3.0 Å for Co", "bare_work_function_eV": 4.52}, "film": {"formula": "Ag", "space_group": "Fm-3m", "lattice_lengths_A": [4.083, 4.083, 4.083], "face": "(111)", "cells_in_the_ending": 1, "outer_planes_before_relaxing": "Ag, Ag at 2.4 Å", "note": "The lattice lengths are the unstrained crystal's, and the bare levels the strained film's.", "bare_work_function_eV": 4.59}, "fit": "1 cell of Ag(111) on 1 of PdCoO₂(0001), with [1-10] along [1-210], in 6.9 Å² and 13 atoms; the film is strained by −2.4% and −2.4% in the plane and +2.1% along its normal", "values": {"work_of_separation_J_per_m2": 3.56, "shortest_distance_across_A": 2.79, "contact_potential_eV": 0.07}, "standard_errors": {}, "definitions": {"work_of_separation_J_per_m2": "The energy to part the interface into two relaxed slabs, with the film still strained.", "shortest_distance_across_A": "The shortest distance between an atom of the substrate and one of the film.", "contact_potential_eV": "The film's work function less the substrate's, on the bare faces that join."}, "search": ["the learned potential PET-MAD, with D3's dispersion, relaxed 32 placings of 2 pairs of endings, and has a work of separation of 3.65 J/m² for this one", "PdCoO₂ ends, before relaxing and in one cell of its face, in Pd, O at 2.0 Å, Co at 3.0 Å"], "other_endings": ["in the same DFT with PdCoO₂ ending in O, Co at 1.0 Å, O at 1.9 Å, which ranks 0.84 J/m² behind: contact potential −3.30 eV and work of separation 2.71 J/m², with a bare work function of 7.89 eV for PdCoO₂ and Ag–O nearest across (its joined cell's furthest atom, of Ag, moved 0.09 Å)"], "bonding": "shortest distance across 2.79 Å (Ag–Pd, the film's atom first); contacts within 1.17 times their covalent radii and 0.7 Å of both atoms' shortest: Ag–Pd 43.7 per nm² at 2.79–2.80 Å", "structure": {"cell_A": [[2.817, 0.0, 0.0], [-1.409, 2.44, 0.0], [0.0, 0.0, 35.84]], "symbols": "O Co O Pd O Co O Pd Ag Ag Ag Ag Ag", "substrate_atoms": 8, "positions_from_the_learned_potential_A": [[1.41, 0.82, 7.09], [0.0, 1.63, 7.96], [0.0, 0.01, 8.94], [0.0, 0.0, 10.91], [0.0, 0.0, 12.9], [1.41, 0.82, 13.86], [-0.0, 1.63, 14.8], [0.0, 1.62, 16.88], [1.41, 2.42, 28.75], [1.41, 0.79, 26.34], [-0.0, 1.61, 23.94], [1.41, 2.42, 21.55], [1.41, 0.8, 19.16]], "relaxed_positions_A": [[1.41, 0.82, 7.09], [0.0, 1.63, 7.96], [0.0, 0.01, 8.94], [0.0, 0.0, 10.91], [0.0, 0.0, 12.9], [1.41, 0.81, 13.86], [0.0, 1.63, 14.81], [0.0, 1.62, 16.9], [1.41, 2.42, 28.76], [1.41, 0.79, 26.35], [-0.0, 1.61, 23.95], [1.41, 2.43, 21.57], [1.42, 0.8, 19.17]], "largest_force_eV_per_A": 0.035}, "run_times": ["structure search with the learned potential PET-MAD and D3 (13 atoms): 72 s on 16 vCPUs (AMD EPYC).", "r²SCAN+rVV10 relaxation of a slab in our DFT code, 5 runs (5 to 13 atoms): 14 to 46 s each on 16 vCPUs (AMD EPYC, Intel Xeon).", "r²SCAN+rVV10 single point of a slab in our DFT code, 5 runs (5 to 13 atoms): 7 to 42 s each on 16 vCPUs (AMD EPYC, Intel Xeon)."]}